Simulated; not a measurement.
{"formula": "CsLiSO4", "space_group": "Pnma", "property": "Seebeck coefficient against doping and temperature", "of": {"carriers": "electrons"}, "method": {"name": "Boltzmann equation at a constant relaxation time, on HSE06's bands with spin–orbit coupling, as our own script fitted them to its levels and r²SCAN's", "program": "The DFT code and BoltzTraP2 26.3.1", "known_error": "In our only tests with gaps over 1 eV in r²SCAN, on three oxides and TiCoSb, whose gaps reach 2.2 eV, it fell short of all 14 measured coefficients, typically by a third. Our checks add no k-points between the lines that a note describes, so a value can occasionally be off by several times what they show, above all where many bands cross near an edge, as in a supercell."}, "notes": ["Each mass is that of one parabolic band with as many electrons and the same conductivity or Seebeck coefficient.", "The values without an axis are for grains of all orientations side by side.", "While one sign of carrier conducts, the coefficient depends on how the relaxation time changes with energy, and not on its length. The second set of values has scattering in proportion to the density of states, which in doped crystals missed measurements by more, nearly always falling short, and sometimes had the wrong sign.", "The highest power factor is sought among the dopings of 10¹⁷ to 10²¹ per cm³ that give the coefficient the carriers' own sign, and leave the Fermi level within 0.5 eV of the gap.", "Doping only moves the Fermi level in the static crystal's bands, which is crude at 10²¹ per cm³. Phonon drag and polarons are left out, and whether the crystal can be so doped or so heated isn't calculated.", "The remaining notes are on the crystal's structure and ground state.", "The gap in r²SCAN is typically 20 to 30% too narrow, by our tests."], "structure": {"cell": {"a": 8.659, "b": 5.456, "c": 9.567}, "sites": [["Cs", "4c", 0.0034, 0.25, 0.2184], ["Li", "4c", 0.3204, 0.25, 0.9171], ["S", "4c", 0.2091, 0.25, 0.5798], ["O", "4c", 0.0391, 0.25, 0.5783], ["O", "4c", 0.2653, 0.25, 0.7255], ["O", "8d", 0.2316, 0.5291, 0.0071]], "relaxed_in": "r²SCAN", "starting_structure": "a measured one from the Crystallography Open Database"}, "values": {"net_doping_per_cm3": [1e+18, 1e+19, 1e+20, 1e+21], "seebeck_coefficient_microvolt_per_K": {"300 K": [-410, -216, -69, null], "600 K": [-496, -300, -127, null], "900 K": [-551, -354, -171, null]}, "seebeck_coefficient_with_scattering_by_density_of_states_microvolt_per_K": {"300 K": [-374, -181, -42, null], "600 K": [-450, -255, -87, null], "900 K": [-500, -303, -124, null]}, "seebeck_coefficient_by_axis_microvolt_per_K": {"a": {"300 K": [-409, -215, -70, null], "600 K": [-496, -301, -128, null], "900 K": [-553, -356, -174, null]}, "b": {"300 K": [-410, -216, -69, null], "600 K": [-496, -300, -126, null], "900 K": [-550, -353, -169, null]}, "c": {"300 K": [null, null, -69, null], "600 K": [-496, -300, -126, null], "900 K": [-549, -352, -168, null]}}, "conductivity_over_relaxation_time_1e18_per_ohm_m_s": {"300 K": [0.055, 0.55, 5.2, null], "600 K": [0.053, 0.53, 5.1, null], "900 K": [0.051, 0.51, 5.0, null]}, "conductivity_over_relaxation_time_by_axis_1e18_per_ohm_m_s": {"a": {"300 K": [0.069, 0.69, 6.5, null], "600 K": [0.067, 0.67, 6.4, null], "900 K": [0.065, 0.64, 6.3, null]}, "b": {"300 K": [0.049, 0.49, 4.6, null], "600 K": [0.047, 0.47, 4.5, null], "900 K": [0.045, 0.45, 4.4, null]}, "c": {"300 K": [null, null, 4.5, null], "600 K": [0.046, 0.46, 4.4, null], "900 K": [0.044, 0.44, 4.2, null]}}, "fermi_level_above_the_conduction_band_bottom_eV": {"300 K": [-0.06, 0.01, 0.14, null], "600 K": [-0.17, -0.05, 0.13, null], "900 K": [-0.31, -0.12, 0.1, null]}, "conductivity_mass_in_electron_masses": {"300 K": [0.51, 0.51, 0.54, null], "600 K": [0.53, 0.53, 0.55, null], "900 K": [0.55, 0.55, 0.57, null]}, "seebeck_mass_in_electron_masses": {"300 K": [0.52, 0.51, 0.51, null], "600 K": [0.51, 0.51, 0.52, null], "900 K": [0.52, 0.52, 0.53, null]}, "highest_power_factor_over_relaxation_time_1e10_W_per_m_K2_s": {"300 K": 2.9, "600 K": 8.2, "900 K": 15}, "doping_at_that_power_factor_per_cm3": {"300 K": 3e+19, "600 K": 1e+20, "900 K": 2e+20}, "seebeck_coefficient_at_that_power_factor_microvolt_per_K": {"300 K": -143, "600 K": -129, "900 K": -128}, "gap_of_these_bands_eV": 7.13}, "ground_state": {"method": "r²SCAN", "program": "dft", "energy_above_hull_meV_per_atom": 0, "magnetic_order": "none"}, "notes_on_the_results": {"notes": ["The bands are r²SCAN's, corrected by a fit to HSE06's own levels at 36 k-points. Near the edges the fit misses a point that is left out of it by about 4 meV, on average.", "The bands have a gap of 7.13 eV, against a gap of 6.11 eV in r²SCAN with spin–orbit coupling.", "Within 0.3 eV of their bottom, the conduction bands have minima at Γ (one valley).", "The sums count the calculated bands' states within 1.2 eV of the band edges, with BoltzTraP2's limit on the Fermi function's argument (fd._FD_XMAX) set to 60. For the second set, our script finds the mean squared velocity at each energy in bins of 0.005 meV, on up to eight randomly shifted k-meshes.", "BoltzTraP2 interpolated the bands from 233 k-points that symmetry leaves distinct, and misses further points near the edges by about 1 meV. The crystal's lattice planes lie up to 9.6 Å apart, so each k-point near a band edge was put on a line of 12 across the zone, at right angles to those planes. As a check, the sums were repeated with lines of half as many, and with a Fourier series that is smoother from one line to the next, each time with other random shifts. That changes the given tables of Seebeck coefficients and conductivities by 4% or less, with a coefficient's size taken as at least 86 μV/K and at most 500. Any that it changes by over 5%, or doesn't give, is null, as is an axis's coefficient wherever its conductivity is. So is any mass or power factor that rests on one, or itself changes by over 10%, or whose best doping isn't settled.", "A Seebeck coefficient is also null where the Fermi level would lie over 0.5 eV beyond the gap, which wasn't calculated."]}, "run_times": {"this_property": ["r²SCAN+SOC single point with band energies, 4 runs (28 atoms, 24 k-points): from 29 s (bands at 25 k-points) to 98 s (bands at 57 k-points) on 16 vCPUs, summing to 3.3 min.", "Gaussian-process model of a hybrid's correction to the bands, 3 runs: 1 to 2 s each on 4 vCPUs (AMD EPYC), summing to 4 s.", "HSE06+SOC single point with band energies, 3 runs (28 atoms, 12 k-points, light settings): from 1.8 min (bands at 9 k-points) to 3.1 min (bands at 12 k-points) on 32 vCPUs (Intel Xeon), summing to 6.9 min.", "r²SCAN+SOC single point with band energies, 2 runs (28 atoms, 24 k-points): 81 s (bands at 81 k-points) and 3.0 min (bands at 80 k-points) on 16 vCPUs (Intel Xeon).", "BoltzTraP2, band interpolation and Boltzmann transport, 3 runs (28 atoms, 16 bands): from 15 s to 16 s (both of those: 233 irreducible k-points) on 4 vCPUs (AMD EPYC), summing to 46 s.", "BoltzTraP2, band interpolation and search for valleys (28 atoms, 16 bands, 78 irreducible k-points): 3 s on 4 vCPUs (AMD EPYC).", "Together these used 5.8 vCPU-hours."]}}